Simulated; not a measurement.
{"formula": "GeVO(PO4)", "space_group": "P-1", "property": "Bader charges", "method": {"name": "r²SCAN+U (U = 1 eV on V), with Bader's analysis of the density", "program": "our DFT code", "known_error": "In our tests on over 100 crystals, our DFT code's and VASP's mean charges of an element differed by 0.01 e in the median, and by about 0.3 e at most, in perchlorates, where our DFT code's match a calculation with all the electrons."}, "notes": ["Sites are numbered by element in the order of the structure's list, and are given only where an element's atoms differ by 0.05 e or more.", "A Bader charge is not an oxidation state: in a salt it's usually smaller, and in an alloy it also counts how the atoms share the space.", "Our own script averages the atoms' charges, and gives any maximum of the density on a bond between two like atoms of a non-metal or metalloid to those atoms.", "The remaining notes are on the crystal's structure and ground state.", "In our tests on oxides, the gap in r²SCAN with a U missed measured ones by 0.5 eV on average, and was about as often too wide as too narrow.", "r²SCAN+U can choose the wrong magnetic order, or give one to a crystal that really has none."], "structure": {"cell": {"a": 5.238, "b": 6.529, "c": 6.826, "alpha": 112.48, "beta": 107.46, "gamma": 95.79}, "sites": [["Ge", "2i", 0.1555, 0.274, 0.0178], ["V", "2i", 0.3366, 0.8597, 0.7437], ["P", "2i", 0.3289, 0.3081, 0.6063], ["O", "2i", 0.0681, 0.2722, 0.4109], ["O", "2i", 0.274, 0.1689, 0.7372], ["O", "2i", 0.2782, 0.0208, 0.0372], ["O", "2i", 0.4369, 0.7585, 0.4727], ["O", "2i", 0.4216, 0.5654, 0.7828]], "relaxed_in": "r²SCAN+U (U = 1 eV on V)", "starting_structure": "a calculated one from the Open Quantum Materials Database"}, "values": {"mean_charges_e": {"Ge": 1.38, "V": 2.03, "P": 3.89, "O": -1.46}, "charges_of_unlike_sites_e": {"O1": -1.52, "O2": -1.51, "O3": -1.26, "O4": -1.51, "O5": -1.5}, "mean_basin_volumes_Å3": {"Ge": 18.4, "V": 8.2, "P": 2.8, "O": 14.1}}, "ground_state": {"method": "r²SCAN+U", "program": "our DFT code", "energy_above_hull_meV_per_atom": 45, "magnetic_order": "antiferromagnetic"}, "run_times": {"this_property": ["Our DFT code, r²SCAN+U single point with Bader charges (32 atoms, 105 k-points, spin-polarised): 65 s on 16 vCPUs (AMD EPYC)."]}}